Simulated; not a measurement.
{"formula": "Ca2AgSbS4", "space_group": "Fmm2", "property": "phonon spectrum", "method": {"name": "harmonic phonons by finite displacements in r²SCAN", "program": "Our DFT code for the forces and phonopy 4.13 for the interpolation, with our own scripts for the force constants and sums", "known_error": "In our tests of r²SCAN, 11 of 136 crystals with a measured structure had an imaginary mode, and in 7 crystals whose lowest mode was at 20i to 73i cm⁻¹, VASP's lay within 9 cm⁻¹ of it."}, "notes": ["The force constants are from frozen waves at 5 distinct wavevectors, on a superlattice that is at least 11 Å across.", "The LO–TO splitting is from Born charges and ε∞ found by perturbation theory in our DFT code with r²SCAN.", "The optical frequencies at Γ are without the shift of the longitudinal modes.", "The zone's boundary is listed only where a wave doubles the cell.", "The dispersion's lines are in the reciprocal axes of the conventional cell, and run from Γ up to the wave that doubles the primitive cell. A point with * is interpolated, which is least sure for the lowest branches, and can make a real mode imaginary. At ζ = 0 the longitudinal modes have their shift for that direction.", "A negative frequency is an imaginary one.", "Wavevectors q are in the reciprocal axes of the conventional cell.", "The values leave out spin–orbit coupling.", "The remaining notes are on the crystal's structure and ground state.", "r²SCAN puts Cu's and Ag's filled d levels too high, so such a compound's gap is typically 0.6 to 1.1 eV too narrow, and can close."], "caution": "Some of these results are doubtful; see the notes after them.", "values": {"has_imaginary_modes": true, "most_imaginary_frequency_cm-1": -33, "most_imaginary_at": "q = (0, 0, 1)", "highest_frequency_cm-1": 327, "optical_frequencies_at_gamma_cm-1": [-15, 47, 56, 87, 91, 103, 145, 150, 154, 160, 175, 177, 193, 230, 240, 241, 249, 255, 259, 265, 287], "highest_longitudinal_frequency_at_gamma_cm-1": 324, "frequencies_at_zone_boundary_cm-1": {"q = (0, 0, 1)": [-33, -20, 47, 71, 97, 101, 104, 106, 130, 155, 158, 165, 189, 204, 208, 210, 215, 241, 247, 260, 261, 272, 300, 326], "q = (1, 0, 0)": [-30, -19, 45, 77, 98, 102, 109, 110, 121, 157, 158, 161, 193, 204, 210, 211, 216, 242, 251, 253, 257, 273, 301, 327], "q = (0, 1, 0)": [-13, 36, 42, 64, 65, 67, 69, 96, 102, 130, 143, 146, 160, 168, 183, 237, 237, 243, 254, 255, 256, 256, 267, 288], "q = (1/2, 1/2, 1/2)": [18, 35, 45, 66, 70, 72, 96, 119, 124, 142, 147, 163, 188, 192, 202, 206, 227, 232, 249, 249, 263, 271, 278, 320]}, "dispersion_cm-1": {"(ζ, 0, 0)": {"ζ = 0": [-15, 0, 0, 0, 47, 56, 87, 91, 103, 145, 150, 160, 163, 175, 179, 193, 230, 241, 245, 249, 259, 265, 287, 320], "ζ = 1/4*": [6, 22, 28, 42, 54, 66, 95, 97, 104, 145, 146, 159, 172, 176, 184, 203, 229, 240, 247, 252, 257, 266, 290, 319], "ζ = 1/2*": [14, 29, 54, 56, 75, 82, 87, 113, 118, 144, 155, 161, 173, 193, 197, 215, 225, 234, 240, 256, 264, 267, 296, 319], "ζ = 3/4*": [-11, 16, 45, 74, 93, 94, 99, 106, 135, 139, 160, 166, 192, 203, 209, 218, 220, 223, 245, 254, 267, 271, 300, 323], "ζ = 1": [-30, -19, 45, 77, 98, 102, 109, 110, 121, 157, 158, 161, 193, 204, 210, 211, 216, 242, 251, 253, 257, 273, 301, 327]}, "(0, ζ, 0)": {"ζ = 0": [0, 0, 0, 47, 47, 56, 87, 91, 124, 150, 154, 155, 175, 177, 193, 217, 230, 240, 241, 254, 255, 259, 287, 303], "ζ = 1/4*": [15, 17, 32, 47, 49, 56, 85, 90, 130, 149, 154, 155, 166, 175, 177, 225, 233, 241, 242, 254, 255, 260, 287, 300], "ζ = 1/2*": [27, 31, 33, 50, 58, 68, 80, 86, 139, 142, 146, 151, 156, 158, 176, 231, 237, 242, 244, 255, 255, 260, 287, 292], "ζ = 3/4*": [16, 35, 39, 56, 61, 72, 76, 89, 114, 135, 144, 147, 159, 165, 180, 234, 237, 242, 249, 255, 255, 258, 276, 288], "ζ = 1": [-13, 36, 42, 64, 65, 67, 69, 96, 102, 130, 143, 146, 160, 168, 183, 237, 237, 243, 254, 255, 256, 256, 267, 288]}, "(0, 0, ζ)": {"ζ = 0": [-15, 0, 0, 0, 48, 56, 87, 94, 103, 145, 150, 154, 160, 177, 182, 195, 230, 240, 249, 255, 259, 264, 265, 324], "ζ = 1/4*": [-25, 25, 38, 41, 62, 63, 92, 94, 112, 147, 147, 152, 172, 175, 179, 202, 227, 237, 247, 260, 262, 264, 267, 324], "ζ = 1/2*": [-18, 27, 46, 64, 81, 83, 85, 112, 131, 141, 156, 158, 171, 184, 195, 212, 220, 228, 244, 260, 264, 274, 278, 323], "ζ = 3/4*": [-18, -17, 47, 70, 94, 94, 100, 110, 134, 141, 157, 165, 189, 205, 207, 213, 215, 220, 246, 259, 269, 272, 293, 325], "ζ = 1": [-33, -20, 47, 71, 97, 101, 104, 106, 130, 155, 158, 165, 189, 204, 208, 210, 215, 241, 247, 260, 261, 272, 300, 326]}}, "density_of_states": {"bin_width_cm-1": 20, "percent_of_modes": [2, 6, 5, 8, 8, 5, 6, 8, 6, 5, 7, 9, 9, 7, 4, 2, 2], "percent_imaginary": 1.1}, "mean_frequency_cm-1": null, "zero_point_energy_meV_per_atom": null, "vibrational_entropy_J_per_K_mol_atoms": null, "isochoric_heat_capacity_J_per_K_mol_atoms": null}, "structure": {"cell": {"a": 7.994, "b": 11.362, "c": 8.059}, "sites": [["Ag", "4a", 0, 0, 0], ["Ca", "8b", 0.25, 0.25, 0.2162], ["Sb", "4a", 0, 0, 0.4883], ["S", "8c", 0, 0.2444, 0.4684], ["S", "8d", 0.2283, 0, 0.6943]], "relaxed_in": "r²SCAN", "starting_structure": "a calculated one from the Alexandria database"}, "ground_state": {"method": "r²SCAN", "program": "our DFT code", "energy_above_hull_meV_per_atom": 13, "magnetic_order": "none"}, "notes_on_the_results": {"notes": ["There are imaginary modes at 4 of the 5 wavevectors that were calculated. The lowest calculated mode is 33i cm⁻¹ at the zone-boundary point q = (0, 0, 1). It has 49% of its kinetic energy on Ag and 46% on S, and moves the atoms mostly along a. S moves furthest. So the crystal would distort at 0 K, unless zero-point motion prevents it. Heat can make such a structure stable, which harmonic phonons can't show.", "The sums over the modes don't count as values, since they need every mode to be real. With every imaginary mode, which is 1.1% of all, taken as a real one of the same size, the sums over the zone give a mean frequency of 165 cm⁻¹, a zero-point energy of 30.7 meV per atom, and at 298 K an entropy of 36.6 and a heat capacity of 23.4 J/(K·mol of atoms)."]}, "run_times": {"this_property": ["Our DFT code, r²SCAN single point, 15 runs (8 atoms, 128 k-points): 14 to 24 s each on 4 vCPUs (AMD EPYC), summing to 5.2 min.", "Our DFT code, r²SCAN single point, 48 runs (16 atoms, 64 k-points): 9 to 18 s each on 16 vCPUs (AMD EPYC), summing to 9.4 min.", "Our DFT code, r²SCAN DFPT permittivity and Born charges with their ground state (8 atoms, 128 k-points, 432-point k-mesh for the density and further k-points of its own for the field's response): 63 s on 16 vCPUs (AMD EPYC).", "phonopy, phonon spectrum and thermal properties from given force constants (8 atoms): 2 s on 4 vCPUs (Intel Xeon).", "phonopy, phonon density of states from given force constants (8 atoms): 1 s on 4 vCPUs (Intel Xeon).", "phonopy, phonon dispersion from given force constants (8 atoms): 1 s on 4 vCPUs (Intel Xeon).", "Together these used 3.1 vCPU-hours."]}}